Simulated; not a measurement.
{"formula": "TlPu2O6", "space_group": "P312", "property": "Bader charges", "method": {"name": "r²SCAN+U (U = 1 eV on Pu), with Bader's analysis of the density", "program": "our DFT code", "known_error": "In our tests on over 100 crystals, our DFT code's and VASP's mean charges of an element differed by 0.01 e in the median, and by about 0.3 e at most, in perchlorates, where our DFT code's match a calculation with all the electrons."}, "notes": ["Sites are numbered by element in the order of the structure's list, and are given only where an element's atoms differ by 0.05 e or more.", "A Bader charge is not an oxidation state: in a salt it's usually smaller, and in an alloy it also counts how the atoms share the space.", "Our own script averages the atoms' charges, and gives any maximum of the density on a bond between two like atoms of a non-metal or metalloid to those atoms.", "The values leave out spin–orbit coupling.", "The remaining notes are on the crystal's structure and ground state.", "With spin–orbit coupling a gap in r²SCAN+U is usually too narrow, so it needn't be nearer the real one than the gap without.", "r²SCAN+U can choose the wrong magnetic order, or give one to a crystal that really has none.", "With a U, an order of the f orbitals can distort a crystal far more than it really does."], "caution": "The crystal's structure or ground state is in some doubt; see the notes after the results.", "structure": {"cell": {"a": 5.849, "c": 4.488}, "sites": [["Tl", "1a", 0, 0, 0], ["Pu", "1d", "1/3", "2/3", 0.5], ["Pu", "1f", "2/3", "1/3", 0.5], ["O", "6l", 0.0092, 0.349, 0.2668]], "relaxed_in": "r²SCAN+U (U = 1 eV on Pu)", "starting_structure": "a calculated one from the Open Quantum Materials Database"}, "values": {"mean_charges_e": {"Tl": 1.65, "Pu": 2.52, "O": -1.12}, "charges_of_unlike_sites_e": {"Pu1": 2.58, "Pu2": 2.47}, "mean_basin_volumes_Å3": {"Tl": 17.2, "Pu": 15.8, "O": 14.0}}, "ground_state": {"method": "r²SCAN+U", "program": "our DFT code", "energy_above_hull_meV_per_atom": 247, "magnetic_order": "antiferromagnetic"}, "notes_on_the_results": {"notes": ["The remaining notes are on the crystal's structure and ground state.", "The crystal's structure is within 0.1 Å of space group P-31m.", "The crystal's relaxation began in space group P-31m with 9 atoms in the primitive cell, and didn't keep that symmetry.", "The ground state's moments on plutonium are the spins alone, without the orbital moments that spin–orbit coupling brings. The real moments on plutonium, and their order, may be quite different, or they may vanish."]}, "run_times": {"this_property": ["Our DFT code, r²SCAN+U single point with Bader charges (18 atoms, 245 k-points, spin-polarised): 38 s on 16 vCPUs (Intel Xeon)."]}}